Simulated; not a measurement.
{"formula": "Sr2YMn3O8", "space_group": "P4/mmm", "property": "lattice thermal conductivity", "of": {"temperature_K": 600}, "method": {"name": "the phonons' Boltzmann equation with three-phonon, four-phonon and isotope scattering but none by electrons or spins, and wave-like tunnelling between branches, on forces from r²SCAN+U", "program": "The DFT code, phono3py 4.13 and FourPhonon 1.3, with our own scripts for the force constants", "known_error": "In our tests near 300 K, some in PBEsol, crystals that were too anharmonic for this method or had imaginary modes came out at 0.3 to 4 times the measured value."}, "notes": ["The crystal is taken as perfectly ordered, and any mixing of its elements on one kind of site, as in a solid solution, would usually lower the conductivity, and greatly if their masses differ widely.", "An element's sites are numbered in the order in which the structure lists them.", "The supercells' electrons are smeared by 0.2 eV, which weakens any anomaly that comes from the Fermi surface.", "Wavevectors q are in the reciprocal axes of the conventional cell.", "The remaining notes are on the crystal's structure and ground state.", "r²SCAN+U can choose the wrong magnetic order, or give one to a crystal that really has none."], "caution": "Some of these results are doubtful; see the notes after them.", "structure": {"cell": {"a": 3.859, "c": 11.488}, "sites": [["Sr", "2g", 0, 0, 0.3439], ["Y", "1a", 0, 0, 0], ["Mn", "1d", 0.5, 0.5, 0.5], ["Mn", "2h", 0.5, 0.5, 0.158], ["O", "2e", 0, 0.5, 0.5], ["O", "2h", 0.5, 0.5, 0.3298], ["O", "4i", 0, 0.5, 0.1223]], "relaxed_in": "r²SCAN+U (U = 1.7 eV on Mn)", "starting_structure": "a guess, made by putting other elements into a known structure and scaling its cell"}, "values": {"conductivity_W_per_m_K": null}, "ground_state": {"method": "r²SCAN+U", "program": "dft", "energy_above_hull_meV_per_atom": 16, "magnetic_order": "antiferromagnetic", "kind_of_order_is_decided_in_this_method": false}, "notes_on_the_results": {"notes": ["The conductivity isn't settled, since at 600 K the calculated widths of its phonons are on average 8.5% of their frequencies, and we trust this perturbation theory only up to 8%. The fitted force constants give no imaginary phonon.", "The solution itself came to 2.62 W/(m K), as a mean over directions. That and the figures below may be far off, and count as no values. In our tests, crystals that were too anharmonic mostly came out at 0.4 to 0.9 times their measured conductivities, but CuI at 4 times. The force constants were fitted to the forces in 38 randomly displaced supercells, without the long-range forces of Born charges, which need a gap.", "By direction, the solution came to 3.04 W/(m K) in the plane of a and b, and 1.79 along c.", "The forces are those of the antiferromagnetic state that was calculated, at 0 K. Heat that the spins carry is left out, and so is their scattering of phonons. That scattering would lower the lattice's part, above all where the spins are disordered. In r²SCAN+U the crystal has no gap, or one of under 0.1 eV. Heat that electrons carry, which is most of a good metal's, is left out, and so is their scattering of phonons. In our test, InAs, InSb and black phosphorus, whose calculated gaps are under 0.1 eV, came within 13% of their measured conductivities. Cu, TiC and θ-TaN came within 15% of the lattice's part in published calculations that have that scattering, but W was 4 times as high. Al was about 2 to 3.5 times as high as published even without it. TiN, HfN, TaC and NbC, which were checked for their high values, were 4 to 9 times as high as published lattice parts.", "The heat capacity is 3.22 MJ/(m³ K). In displacements as large as classical thermal motion's, the cubic forces are 24% of the harmonic ones. The strongest bonds set that figure, which says little of a loosely held atom. Over all the modes, most of which carry little heat, the phonons' widths are on average 8.5% of their frequencies. Four-phonon collisions make 13% of the scattering of those that carry the heat.", "Half of the heat is carried by phonons below 99 cm⁻¹, and nine tenths below 474, in a spectrum that reaches 578. Half is carried by free paths of over 2.3 nm, in modes that hold 2.6% of the heat capacity. Half is carried by phonons that are faster than 3.2 km/s, and half by those that live longer than 0.98 ps. These medians follow whichever modes still carry the heat, so more scattering can raise them.", "By frequency, in steps of 100 cm⁻¹ from zero, the shares of the heat are 50, 17, 10, 8, 9 and 5%. By branch, counted from the lowest at each wavevector, the first 6 carry 15, 19, 11, 5, 4 and 1%, and the other 36 together 45%.", "These are the 8 modes with the largest shares of the heat on this mesh of 605 wavevectors, each with its number of equivalent wavevectors, its frequency, speed and lifetime, and their joint share: branch 2 at q = (1/11, 0, 1/5), ×8, 40 cm⁻¹, 4.0 km/s, 9.1 ps, 4.1%; branch 2 at q = (1/11, 0, 0), ×4, 36 cm⁻¹, 4.4 km/s, 11 ps, 3.8%; branch 3 at q = (1/11, 0, 0), ×4, 56 cm⁻¹, 6.7 km/s, 3.9 ps, 3.1%; branch 3 at q = (0, 0, 1/5), ×2, 34 cm⁻¹, 5.6 km/s, 14 ps, 2.6%; branch 2 at q = (0, 0, 1/5), ×2, 19 cm⁻¹, 3.3 km/s, 39 ps, 2.5%; branch 1 at q = (0, 0, 1/5), ×2, 19 cm⁻¹, 3.3 km/s, 39 ps, 2.5%; branch 1 at q = (1/11, 0, 0), ×4, 26 cm⁻¹, 3.2 km/s, 13 ps, 2.3%; branch 1 at q = (1/11, 0, 1/5), ×8, 35 cm⁻¹, 3.2 km/s, 7.5 ps, 2.2%. The modes nearest Γ also stand for the longer waves that the mesh misses, so their shares, and those of the lowest frequencies, depend on the mesh.", "It would be 13% higher without four-phonon scattering, the same with one isotope of each element, and 2% lower by relaxation times, which treat every collision as resisting the flow. Tunnelling between modes gives 29% of it, or 0.75 W/(m K), which is left out of the shares of the heat above. Our own correction for the longest sound waves, which phono3py's mesh samples poorly, gives 8% of the conductivity. In grains of 100 nm, whose walls scatter every phonon, it is 2.39 W/(m K), or 91% as much. That includes 0.75 W/(m K) of tunnelling, which was calculated again with the walls' scattering added to the modes' widths. Of the heat in those grains, tunnelling aside, half is carried below 122 cm⁻¹ and nine tenths below 486, and the lowest three branches carry 39%. With tunnelling, the conductivity within such a grain is 2.84 W/(m K) along a, 2.84 along b and 1.48 along c. Tunnelling isn't calculated again for the mean values without four-phonon scattering and with one isotope of each element, but is held at 0.75 W/(m K).", "By the fitted force constants, the lowest optical mode at Γ is 76 cm⁻¹, moving the atoms mostly perpendicular to c, with 34% of its kinetic energy on Sr, 26% on Y, 21% on Mn (14% on Mn2) and 18% on O (12% on O3); and the lowest mode of the waves that double the cell, at Z, is 44 cm⁻¹, moving the atoms mostly perpendicular to c, with 60% of its kinetic energy on Sr, 21% on Mn (17% on Mn1) and 19% on O. A mode can be low because its atoms are heavy, so these shares needn't show which atom is held most loosely.", "At 600 K its phonons are strongly damped. Heat then also shifts their frequencies, which is left out, and can change the value by a third or more.", "A separate calculation of its harmonic spectrum, by frozen waves, found no imaginary mode at its own wavevectors.", "The remaining notes are on the crystal's structure and ground state.", "The Mn ions lie on a symmetry axis and, by a rough count from the net moment, may have their d level partly filled, and no run started from a Jahn–Teller distortion that alternates from ion to ion. So r²SCAN+U could have missed a gap that needs such a distortion, or an order of the orbitals or charges.", "The crystal comes out as a metal with its U, which suits insulators: a U favours moments, and an order of charges or orbitals that would open a gap can be missed."]}, "run_times": {"this_property": ["Drawing of randomly displaced supercells: 3 s on 4 vCPUs (AMD EPYC).", "r²SCAN+U single point, 42 runs (spin-polarised): from 2.5 min (140 atoms, 10 k-points) to 11 min (140 atoms, 28 k-points) on 16 vCPUs (AMD EPYC), summing to 3.8 h.", "phono3py and FourPhonon, phonon Boltzmann transport with three-phonon scattering and randomly sampled four-phonon processes, after a fit of force constants to given forces (14 atoms, 605 three-phonon q-points): 3.7 min on 16 vCPUs (AMD EPYC).", "Together these used 62 vCPU-hours."]}}